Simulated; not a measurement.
{"film": "amorphous Ga₂O₃", "defect": "an oxygen vacancy", "method": "Plane-wave PAW DFT in VASP 6.6.1, with the potentials In_d, Ga_d_GW, Zn, O and H, at 450 eV, in a periodic amorphous cell of about 72 metal atoms, made self-consistent at the one k-point (¼, ¼, ¼). Each run begins with a rough one in PBEsol, which in a charged cell gives a BRMIX warning, as it starts from neutral atoms. Every run is a single point at a structure that r²SCAN relaxed in our DFT code, in a cell that a learned potential had quenched. A defect's structure is a minimum from a search about one site. It needn't be the lowest there, nor its charge the stable one. The cell has one defect for about 100 O, and a uniform background cancels any charge. Its O are matched to the perfect film's by the least movement, which also names any vacant site, and a distance from the defect is from the nearest of that site and its H. r²SCAN and LAK are meta-GGAs, and HSE06 is a screened hybrid. A quadrupole coupling, as NMR sees it, is C_Q = eQV_zz/h, where V_zz is the largest principal value in size of the electric field gradient at the nucleus, with the atoms at rest and no spin. η is that tensor's asymmetry, from 0 to 1, and near 1 the sign of C_Q means little. Q is 2.85783 for ²H, −25.58 for ¹⁷O, 772 for ¹¹⁵In, 107 for ⁷¹Ga and 122 for ⁶⁷Zn, in mb (Pyykkö, Mol. Phys. 116, 1328, 2018), the last good to 8%. The cores are frozen, so their polarisation is left out. The atoms described are any H, any hydroxyl's O, the nearest metal to any H on metal and, where electrons are trapped, the nearby metal or pair of metals whose spheres gain most s electrons in r²SCAN. Beside an H, those must also match the metals that hold the electrons in our DFT code. If that leaves no O or no metal, the most changed one is added, which is that within 4 Å whose 1s level the defect moves most, up or down. In, Ga and Zn count as bonded to O within 2.65, 2.35 and 2.5 Å, and to H within 2.45, 2.2 and 2.25, and H to O within 1.3.", "film's_making": "The film is modelled by 8 cubic, periodic and stoichiometric cells of 180 atoms, with no surface and no hydrogen of their own. A learned potential cooled each from a melt, at 10 K/ps from 1,900 to 700 K, at no pressure. r²SCAN relaxed the cells to zero pressure, though a cube keeps a shear stress of about 1 GPa, and aged them: it put a vacancy (neutral, and +2) or a proton at each O, or a hydride beside each metal atom, relaxed, undid that and relaxed again, and kept any form that was over 0.04 eV lower with no O–O or metal–metal bond. A wider search can still find lower ones. A sputtered or ALD film isn't made so, and its structure may differ.", "known_errors": "Against PySCF's r²SCAN with all electrons in 11 small molecules, the gradients at In, Ga and Zn were on average 10 to 12% too small with the usual potentials, and 2 to 4% with semicore ones, which free the next s and p shells. With either they were about 4% too small at O, and 3% too large at H. In four cells of amorphous InGaZnO₄, semicore potentials raised In's by 10%, Ga's by 9% and Zn's by 4%. No value here is corrected for that. In five defects' cells with the usual potentials, a cutoff of 600 eV or four k-points moved an element's in r²SCAN by under 1% on average. No larger cell was tried, and no second code has repeated a film.", "lab_check": "Against seven measured couplings of Zn, Ga and O in crystalline oxides and hydroxides, r²SCAN's median miss was 20%, which misses our bar of 15%, LAK's 20% and HSE06's 18%. r²SCAN's were 20 to 26% too small at three Ga, 43% at the one Zn, and up to 17% too large at three O. With semicore potentials, which we tried afterwards, its median miss was 18%. We found none at In or H, or in a film.", "series": "Quadrupole couplings: oxygen vacancies in amorphous Ga₂O₃", "cell": {"name": "cell 3, site 165", "atoms_with_no_defect": "Ga72 O108", "side_Å": 12.74, "film's_density_g/cm³": 5.26}, "charge": "0", "metals_about_the_vacant_site_in_the_perfect_film": "Ga3", "atoms_within_4_Å_of_the_defect_or_described_below,_by_their_numbers_in_this_cell,_xyz_in_Å": "the vacant site: 0.00 0.00 0.00; Ga 54: -1.17 -0.63 -0.57; Ga 68: -0.28 0.60 1.35; O 167: 1.73 0.81 1.10; Ga 50: 2.15 0.52 -0.61; O 75: -0.74 -0.08 -2.47; O 78: -0.56 -2.67 -0.68; O 177: 1.39 1.97 -1.59; O 147: 2.20 -0.99 -1.60; O 135: -2.14 0.10 1.97; O 77: -1.10 2.40 1.32; O 83: -2.77 0.96 -0.55; O 170: 0.29 0.17 3.10; Ga 30: 0.10 1.53 -2.80; O 140: -0.73 -2.30 2.17; O 136: -2.89 -1.60 -0.31; Ga 2: 2.89 -0.25 2.11; O 93: 2.12 -1.94 2.25; Ga 8: -2.95 1.70 1.49; Ga 31: -1.09 -3.52 0.87; O 91: -1.23 2.73 -2.34; Ga 26: 0.79 -3.50 -1.68; Ga 35: -2.15 -1.34 3.06; Ga 23: 0.55 -1.76 3.55", "nuclei": [{"nucleus": "¹⁷O of atom 147", "is": "the most changed O within 4 Å", "neighbours_(and_how_many_O_each_metal_has)": "Ga at 1.81 Å (4 O), Ga at 1.81 Å (4 O)", "from_the_defect_Å": 2.89, "in_the_perfect_film": "Ga at 1.85 Å (5 O), Ga at 1.94 Å (5 O), Ga at 2.00 Å (5 O)", "moved_from_there_Å": 0.22, "in_the_perfect_film_in_r²SCAN": {"C_Q_MHz": 5.63, "η": 0.17}, "C_Q_MHz": {"r²SCAN": 5.23, "LAK": 4.86, "HSE06": 5.43}, "η": {"r²SCAN": 0.75, "LAK": 0.78, "HSE06": 0.73}}, {"nucleus": "⁷¹Ga of atom 54", "is": "a metal with a share of the trapped electrons", "neighbours": "O at 1.99, 2.02, 2.13 and 2.26 Å; nearest metal Ga at 2.45 Å", "from_the_defect_Å": 1.45, "in_the_perfect_film": "O at 1.81, 1.91, 1.96, 2.03 and 2.09 Å; nearest metal Ga at 2.94 Å", "moved_from_there_Å": 0.38, "s_electrons_gained_in_r²SCAN": 0.17, "in_the_perfect_film_in_r²SCAN": {"C_Q_MHz": -23.6, "η": 0.47}, "C_Q_MHz": {"r²SCAN": -25.7, "LAK": -27.4, "HSE06": -26.8}, "η": {"r²SCAN": 0.33, "LAK": 0.32, "HSE06": 0.33}}, {"nucleus": "⁷¹Ga of atom 68", "is": "a metal with a share of the trapped electrons", "neighbours": "O at 1.89, 1.98, 2.03 and 2.04 Å; nearest metal Ga at 2.45 Å", "from_the_defect_Å": 1.5, "in_the_perfect_film": "O at 1.82, 1.82, 1.88, 1.98 and 2.19 Å; nearest metal Ga at 2.90 Å", "moved_from_there_Å": 0.36, "s_electrons_gained_in_r²SCAN": 0.07, "in_the_perfect_film_in_r²SCAN": {"C_Q_MHz": 21.5, "η": 0.96}, "C_Q_MHz": {"r²SCAN": -23.6, "LAK": -24.9, "HSE06": -24.4}, "η": {"r²SCAN": 0.79, "LAK": 0.73, "HSE06": 0.77}}], "other_atoms_within_4_Å": {"columns": "the atom (and its neighbours), its distance from the defect in Å, C_Q in MHz in the perfect film in r²SCAN, the same here in r²SCAN, LAK and HSE06, and η here in r²SCAN", "rows": ["O 167 (Ga3) 2.21 4.36 4.61 4.28 4.80 0.14", "Ga 50 (4 O, was 5 O) 2.30 14.9 -25.5 -25.4 -26.6 0.79", "O 75 (Ga3) 2.58 5.70 5.70 5.39 5.86 0.36", "O 78 (Ga3) 2.81 6.32 5.49 5.19 5.68 0.27", "O 177 (Ga3) 2.89 3.76 3.91 3.61 4.05 0.41", "O 135 (Ga3) 2.91 5.10 5.10 4.80 5.23 0.93", "O 77 (Ga3) 2.95 5.82 5.83 5.42 6.06 0.90", "O 83 (Ga4, was Ga3) 2.99 -2.54 -3.15 -3.00 -3.29 0.15", "O 170 (Ga3) 3.11 5.98 5.52 5.23 5.66 0.49", "Ga 30 (4 O) 3.19 -7.5 -10.0 -10.0 -10.5 0.68", "O 140 (Ga3) 3.24 6.08 5.52 5.23 5.68 0.62", "O 136 (Ga3) 3.32 3.28 4.00 3.77 4.13 0.05", "Ga 2 (4 O) 3.59 -16.3 -13.3 -13.2 -14.0 0.66", "O 93 (Ga3) 3.65 5.80 5.56 5.18 5.77 0.71", "Ga 8 (6 O, was 5 O) 3.71 18.8 17.4 17.7 17.9 0.86", "Ga 31 (4 O) 3.79 15.3 18.6 18.6 19.2 0.50", "O 91 (Ga3) 3.80 5.51 5.49 5.04 5.75 0.29", "Ga 26 (5 O) 3.96 18.1 25.8 26.2 26.7 0.08", "Ga 35 (5 O, was 4 O) 3.97 -17.4 -20.3 -20.5 -21.1 0.52", "Ga 23 (6 O) 4.00 -13.8 -17.9 -18.1 -18.7 0.31"]}, "run_times": ["r²SCAN ground state, with core levels and field gradients, in VASP, 2 runs (179 to 180 atoms): 475 to 581 s each on 16 vCPUs (Intel Xeon).", "LAK ground state, with core levels and field gradients, in VASP (179 atoms): 739 s on 16 vCPUs (AMD EPYC).", "HSE06 ground state, with core levels and field gradients, in VASP (179 atoms): 2,843 s on 16 vCPUs (AMD EPYC)."]}